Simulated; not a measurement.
{"formula": "CaZnO2", "space_group": "P3_121", "property": "infrared spectrum", "method": {"name": "r²SCAN, from the harmonic vibrations at Γ and the Born charges", "program": "dft", "known_error": "In our tests of r²SCAN on 200 measured infrared and Raman lines of 41 crystals, half of the frequencies were within 1.6% and nine in ten within 7%, soft ones worst, but no intensity was compared with a measurement."}, "notes": ["By symmetry, the optical modes are 5A1, seen in Raman spectra alone; 6A2, seen in infrared spectra alone; and 11E, seen in both Raman and infrared spectra.", "Only a few kinds of bond are examined in naming a mode's motion, so it may also stretch others.", "The lines are at their harmonic, transverse frequencies. Stability away from Γ wasn't calculated. Intensities are areas, averaged over directions and for a mole of the formula as it's written. A relative one has the largest as 100, and is null where symmetry forbids the line. Brackets give the direction of the field that is absorbed. Only the main shares of the kinetic energy are given.", "The remaining notes are on the crystal's structure and ground state.", "The gap in r²SCAN is typically 20 to 30% too narrow, by our tests."], "caution": "Some of these results are doubtful; see the notes after them.", "structure": {"cell": {"a": 5.466, "c": 6.373}, "sites": [["Ca", "3a", 0.355, 0, "1/3"], ["Zn", "3b", 0.395, 0, "5/6"], ["O", "6c", 0.0662, 0.6669, 0.9332]], "relaxed_in": "r²SCAN", "starting_structure": "a calculated one from the Alexandria database"}, "values": {"infrared_active_lines": 17, "strongest_line_cm-1": 340, "its_intensity_km_per_mol": 670, "total_intensity_km_per_mol": 2259, "highest_polar_longitudinal_frequency_cm-1": 631, "lines": [{"frequency_cm-1": 24, "symmetry": "E (⊥ c)", "relative_intensity": 8, "raman_active": true, "kinetic_energy": "Ca 46%, O 29%, Zn 25%"}, {"frequency_cm-1": 139, "symmetry": "A1", "relative_intensity": null, "raman_active": true, "kinetic_energy": "Zn 93%"}, {"frequency_cm-1": 144, "symmetry": "E (⊥ c)", "relative_intensity": 0, "raman_active": true, "kinetic_energy": "Zn 68%, Ca 19%"}, {"frequency_cm-1": 179, "symmetry": "A2 (∥ c)", "relative_intensity": 3, "raman_active": false, "kinetic_energy": "Zn 48%, Ca 40%"}, {"frequency_cm-1": 186, "symmetry": "E (⊥ c)", "relative_intensity": 0, "raman_active": true, "kinetic_energy": "Ca 46%, Zn 42%"}, {"frequency_cm-1": 193, "symmetry": "A2 (∥ c)", "relative_intensity": 3, "raman_active": false, "kinetic_energy": "Ca 55%, Zn 33%"}, {"frequency_cm-1": 208, "symmetry": "A1", "relative_intensity": null, "raman_active": true, "kinetic_energy": "Ca 88%"}, {"frequency_cm-1": 245, "symmetry": "A2 (∥ c)", "relative_intensity": 19, "raman_active": false, "kinetic_energy": "Zn 48%, Ca 34%, O 18%"}, {"frequency_cm-1": 249, "symmetry": "E (⊥ c)", "relative_intensity": 1, "raman_active": true, "kinetic_energy": "Zn 55%, Ca 31%"}, {"frequency_cm-1": 273, "symmetry": "E (⊥ c)", "relative_intensity": 3, "raman_active": true, "kinetic_energy": "Ca 72%, Zn 22%"}, {"frequency_cm-1": 306, "symmetry": "A2 (∥ c)", "relative_intensity": 67, "raman_active": false, "kinetic_energy": "O 64%, Ca 26%"}, {"frequency_cm-1": 313, "symmetry": "E (⊥ c)", "relative_intensity": 7, "raman_active": true, "kinetic_energy": "O 65%, Ca 30%"}, {"frequency_cm-1": 338, "symmetry": "A1", "relative_intensity": null, "raman_active": true, "kinetic_energy": "O 93%"}, {"frequency_cm-1": 340, "symmetry": "E (⊥ c)", "relative_intensity": 100, "raman_active": true, "kinetic_energy": "O 76%"}, {"frequency_cm-1": 349, "symmetry": "A2 (∥ c)", "relative_intensity": 0, "raman_active": false, "kinetic_energy": "O 80%, Ca 15%"}, {"frequency_cm-1": 361, "symmetry": "A1", "relative_intensity": null, "raman_active": true, "kinetic_energy": "O 95%"}, {"frequency_cm-1": 365, "symmetry": "E (⊥ c)", "relative_intensity": 16, "raman_active": true, "kinetic_energy": "O 89%"}, {"frequency_cm-1": 405, "symmetry": "E (⊥ c)", "relative_intensity": 26, "raman_active": true, "kinetic_energy": "O 85%"}, {"frequency_cm-1": 519, "symmetry": "E (⊥ c)", "relative_intensity": 65, "raman_active": true, "kinetic_energy": "O 92%", "motion": "stretches Zn–O"}, {"frequency_cm-1": 524, "symmetry": "A1", "relative_intensity": null, "raman_active": true, "kinetic_energy": "O 94%", "motion": "stretches Zn–O"}, {"frequency_cm-1": 579, "symmetry": "A2 (∥ c)", "relative_intensity": 17, "raman_active": false, "kinetic_energy": "O 90%", "motion": "stretches Zn–O"}, {"frequency_cm-1": 627, "symmetry": "E (⊥ c)", "relative_intensity": 0, "raman_active": true, "kinetic_energy": "O 96%", "motion": "stretches Zn–O"}]}, "ground_state": {"method": "r²SCAN", "program": "dft", "energy_above_hull_meV_per_atom": 92, "magnetic_order": "none"}, "notes_on_the_results": {"notes": ["The Born charges, as means over directions and each element's atoms, are 2.35 for Ca, 1.90 for Zn and −2.13 for O.", "The polar mode at 24 cm⁻¹ is so soft that a small error in the forces would move it far.", "The stiffness against its softest strain is too small, or too uncertain, to tell whether the structure is mechanically stable.", "The remaining notes are on the crystal's structure and ground state.", "Another structure of this formula, one built by analogy with a form of SrZnO₂, in space group Pnma, lies 58 meV per atom below the crystal."]}, "run_times": {"this_property": ["r²SCAN DFPT Γ-point phonons, permittivity and Born charges with their ground state (12 atoms, 5×5×5 k-mesh, further k-points of its own for the field's response): 44 s on 16 vCPUs (Intel Xeon)."]}}